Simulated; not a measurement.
{"formula": "AlCrW2O8", "space_group": "P2/c", "property": "refractive index and optical absorption", "method": {"name": "r²SCAN+U by independent particles, moved to HSE06's gap, without excitons, local fields, phonons or spin–orbit coupling", "program": "dft", "known_error": "We have no test on magnets, and in our tests on 54 other crystals with direct gaps over 1.2 eV, it missed the refractive index measured below the gap by 3% on average."}, "notes": ["Those differ slightly, which adds to the error of any difference between the runs, and can by itself fail a check.", "In a magnet one shift for all transitions is crude, and those within an ion's own shell, which colour many such crystals, are missing. Its magnetic order, with its orbitals, has less symmetry than the given structure, and so adds to any difference between polarisations. Domains, or warmth, would average that part out. If p, d or f levels of W form a band edge, spin–orbit coupling mixes them, which can brighten a weak or forbidden transition, though not one that parity forbids, and can shrink the spread between polarisations.", "Spin–orbit coupling, which is left out, may change the gap and this spectrum.", "The onsets share the error of HSE06's gap. In our tests on 44 magnetic insulators of 3d metals, HSE06 missed the measured gap, mostly an edge of absorption, by 0.7 eV on average, and was usually too wide.", "The remaining notes are on the crystal's structure and ground state.", "The gap in r²SCAN+U may be too narrow, but a U on Mo or W can also open a gap in a crystal that is really a metal.", "The magnetic orders were compared without spin–orbit coupling, which is strong on W, and can change which is lowest.", "r²SCAN+U can choose the wrong magnetic order, or give one to a crystal that really has none."], "caution": "Some of these results are doubtful; see the notes after them.", "structure": {"cell": {"a": 4.989, "b": 5.464, "c": 10.265, "beta": 118.2}, "sites": [["Al", "2e", 0, 0.15, 0.25], ["Cr", "2f", 0.5, 0.8594, 0.25], ["W", "4g", 0.2602, 0.338, 0.0032], ["O", "4g", 0.2025, 0.384, 0.6101], ["O", "4g", 0.2095, 0.1169, 0.138], ["O", "4g", 0.2688, 0.1227, 0.8643], ["O", "4g", 0.2951, 0.3716, 0.3778]], "relaxed_in": "r²SCAN+U (U = 1 eV on Cr and 3 eV on W)", "starting_structure": "a calculated one from the Materials Project"}, "values": {"refractive_index_at_long_wavelengths": 2.44, "electronic_permittivity": 5.93, "refractive_index_at_589_nm": 2.51, "refractive_index_at_589_nm_by_polarisation": {"at 47° from a": 2.38, "at 38° from b": 2.46, "at 16° from c": 2.69}, "birefringence_at_long_wavelengths": 0.118, "birefringence_at_589_nm": 0.309, "abbe_number": null, "onset_of_direct_absorption_at_1_per_μm_eV": 1.45, "onset_above_band_gap_eV": 0.05, "onset_of_direct_absorption_at_10_per_μm_eV": 3.17, "direct_absorption_at_589_nm_per_μm": 4.9, "efficiency_of_an_ideal_solar_cell_0.5_μm_thick_by_direct_absorption_percent": 30.8}, "ground_state": {"method": "r²SCAN+U", "program": "dft", "energy_above_hull_meV_per_atom": 48, "magnetic_order": "antiferromagnetic"}, "notes_on_the_results": {"notes": ["Every transition is moved down by 0.04 eV, which makes the least direct gap 1.42 eV, as in HSE06. The band gap in HSE06 is 1.40 eV, and without phonons nothing is absorbed between the two.", "The transition across r²SCAN+U's least direct gap is weak: its Kane energy 2|p|²/m is 0.03 eV, as a mean over polarisations. No transition at that point up to 3.0 eV higher has a mean Kane energy of 1 eV.", "Some polarisation reaches 1 per μm at 1.42 eV, and at 1.55 eV all of them do, a spread of 0.13 eV. The first polarisation lies at 29° from c and the last at 9° from a, 79° apart.", "Up to 8 eV, the mean ε₂, smoothed, has peaks of 1.2 at 1.8 eV and 5.8 at 5.0 eV.", "Light of 589 nm lies above the direct gap, so the index there is the real part of a complex one, which we haven't tested and which can change fast with the wavelength. The mean index doesn't rise from 656 nm to 486, where it is 2.54 and 2.49, so it has no Abbe number.", "Sunlight (AM1.5G) offers 33.0 mA/cm² above the band gap of 1.40 eV, of which a film 500 nm thick on a mirror, with no reflection at its front, absorbs 30.4. With only the radiative loss of a perfect absorber with that gap, a film's efficiency would be 30.8%.", "HSE06 can hold up moments and open a false gap in a compound of a 4d or 5d metal that is really a metal, as many ruthenates and molybdates are.", "The remaining notes are on the crystal's structure and ground state.", "A U works against bonds between atoms of Mo or W, and favours moments in their place: in our tests with r²SCAN, it removed the pairs of MoO₂'s measured structure, and took the real La₂Mo₂O₇ from 9 to 67 meV per atom above the hull. Here such atoms have moments and lie near enough to bond, so those moments, the structure and any gap may be false, and the crystal may seem more stable than it is."]}, "run_times": {"this_property": ["HSE06 single point with band energies (48 atoms, 20 k-points, bands at 8 k-points, spin-polarised): 3.4 min on 32 vCPUs (AMD EPYC).", "PBEsol+U single point, 2 runs (48 atoms, 6 k-points, spin-polarised): 27 to 31 s each on 4 vCPUs (AMD EPYC).", "PBEsol+U search for the lowest filling of the orbitals (48 atoms, 6 k-points, spin-polarised, light settings): 3.5 min on 4 vCPUs (AMD EPYC).", "HSE06 single point with band energies (48 atoms, 20 k-points, bands at 8 k-points, spin-polarised): 17 min on 32 vCPUs (AMD EPYC).", "r²SCAN+U single point with independent-particle optics, 2 runs (48 atoms, 80 k-points, spin-polarised): 3.8 min (1 k-point for the optics, 118 empty bands) and 58 min (178 empty bands) on 16 vCPUs (AMD EPYC).", "Together these used 28 vCPU-hours."]}}